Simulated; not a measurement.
{"material": "Zn(0001) on CaO(001) (rock salt structure)", "family": "metal films on oxides and halides", "design": {"metal": "Zn(0001)", "substrate": "CaO(001)"}, "interface": "Zn(0001) on CaO(001) (rock salt structure)", "metal_structure": "hcp", "model": "A clean film on a clean face, at 0 K. It is strained to a common cell with at least six of its atoms to a layer, and never to a smaller one or a multiple of that, even where the two lattices match, so it usually meets the face at many different sites. The work of adhesion is the work to part them, or twice the metal's surface energy if that is less. The contact angle follows from it by the Young–Dupré equation.", "method": "r²SCAN+rVV10 with PAW at 450 eV, in the DFT code. The learned potential PET-MAD searched for the face's reconstruction and the film's placing, and DFT relaxed the lowest that it found, with the ceramic's lower half held and the film's outer layers rigid. There is no dipole correction. Each material's crystal and surface energy, and an insulator's band edges, were calculated once beforehand, and aren't among this design's timed runs.", "check_against_measurements": {"summary": "The work of adhesion was compared with published wetting, mostly read at second hand (Harding 1970, Ogino 1973, Li 1992, Gladkikh 2015, and others). Nearly all is of liquid drops, whose works were divided by 0.78, the median ratio of the liquids' measured tensions to the calculated surface energies. On 46 pairs, changes were 0.73 J/m² off, against 0.84 for predicting none, but changes of substrate alone were no better than predicting none, and Fe, Co and Ni on silica came out about 1 J/m² too low. So the least change is supported only for a change of metal. A single contact angle, fitted to all pairs, does better, at 0.60. Pairs that reacted in the laboratory were left out, though some are allowed here, such as Ti on MgO. The angle was not scored, and the height and the barrier are unchecked. Three pairs that were found later, on Y₂O₃ and BaTiO₃, were missed by 0.4 to 0.6 J/m², and leave those figures nearly as they are. Only 16 of the listed crystals were compared, so the rest are unchecked, as are films of Sb, Bi and compounds.", "properties": {"work of adhesion": {"bar": "missed, with an error in a change of 0.73 J/m² where at most 0.45 was allowed, and 73% of signs right where 80% were needed", "least_change_taken_as_resolved": "0.8 J/m²"}}, "failed": {"a work of adhesion's change between two substrates": "an error in a change of 0.68 J/m², against a bar of 0.45 and 0.60 for predicting no change"}}, "caution": "Some of these results are doubtful; see the notes after them.", "work_of_adhesion_J_per_m2": 0.76, "work_to_part_J_per_m2": 0.76, "work_to_part_before_sides_relax_J_per_m2": 1.17, "work_to_part_by_PET_MAD_J_per_m2": 0.49, "given_back_as_sides_relax_J_per_m2": {"film": 0.28, "ceramic": 0.13}, "contact_angle_degrees": 71, "metal_surface_energy_J_per_m2": 0.58, "ceramic_surface_energy_mean_of_both_faces_J_per_m2": 0.93, "first_layer_above_highest_ceramic_atom_angstrom": 2.83, "first_layer_to_nearest_ceramic_atom": {"Zn–Ca": {"least_angstrom": 3.12, "mean_angstrom": 3.35, "film_atoms": 15, "film_atoms_near_the_least": 11, "near_means_within_angstrom": 0.35}, "Zn–O": {"least_angstrom": 2.03, "mean_angstrom": 3.31, "film_atoms": 15, "film_atoms_near_the_least": 3, "near_means_within_angstrom": 0.35}}, "in_the_top_angstrom_of_a_cell_of_the_bare_face": "1 Ca and 1 O", "area_angstrom2": 91.4, "film_principal_strains": [0.033, -0.006], "angle_as_laid_between_film_shortest_in_plane_bond_and_face_shortest_repeat_degrees": 0.0, "k_mesh": [3, 3, 1], "electron_barrier_with_HSE06_edges_eV": 2.74, "ceramic_HSE06_gap_on_its_mesh_eV": 5.31, "barrier_range_over_the_middle_atoms_eV": 0.46, "barrier_definition": "The bulk's HSE06 conduction edge, lined up on the electrostatic potential at the slab's middle atoms, less the slab's r²SCAN+rVV10 Fermi level. The range is the span of those atoms' line-ups. That span is between single sites of a thin, relaxed slab, and isn't the mean's error. In 173 test designs the innermost atoms alone moved the mean by at most about 0.25 eV.", "bulk_HSE06_and_r2SCAN_edges_seconds_on_16_CPUs": 8, "structure_relaxed_by_PET_MAD": {"cell_angstrom": [[6.76, 6.76, 0.0], [-6.76, 6.76, 0.0], [0.0, 0.0, 28.346]], "elements": ["Ca", "Ca", "Ca", "Ca", "Ca", "Ca", "Ca", "Ca", "O", "O", "O", "O", "O", "O", "O", "O", "Ca", "Ca", "Ca", "Ca", "Ca", "Ca", "Ca", "Ca", "O", "O", "O", "O", "O", "O", "O", "O", "Ca", "Ca", "Ca", "Ca", "Ca", "Ca", "Ca", "Ca", "O", "O", "O", "O", "O", "O", "O", "O", "Ca", "Ca", "Ca", "Ca", "Ca", "Ca", "Ca", "Ca", "O", "O", "O", "O", "O", "O", "O", "O", "Zn", "Zn", "Zn", "Zn", "Zn", "Zn", "Zn", "Zn", "Zn", "Zn", "Zn", "Zn", "Zn", "Zn", "Zn", "Zn", "Zn", "Zn", "Zn", "Zn", "Zn", "Zn", "Zn", "Zn", "Zn", "Zn", "Zn", "Zn", "Zn", "Zn", "Zn", "Zn", "Zn", "Zn", "Zn", "Zn", "Zn", "Zn", "Zn", "Zn", "Zn", "Zn", "Zn", "Zn", "Zn", "Zn", "Zn", "Zn", "Zn", "Zn", "Zn", "Zn", "Zn", "Zn", "Zn", "Zn", "Zn", "Zn", "Zn", "Zn"], "positions_angstrom": [[-1.69, 5.069, 5.5], [-1.69, 8.449, 5.5], [-5.07, 8.449, 5.5], [1.69, 5.069, 5.5], [1.69, 8.449, 5.5], [1.69, 11.829, 5.5], [-1.69, 11.829, 5.5], [5.07, 8.449, 5.5], [-3.38, 6.759, 5.522], [-3.38, 10.139, 5.522], [0.0, 3.379, 5.522], [-0.0, 6.759, 5.522], [-0.0, 10.139, 5.522], [-0.0, 13.518, 5.522], [3.38, 6.759, 5.522], [3.38, 10.139, 5.522], [-3.38, 3.38, 7.859], [-3.38, 6.76, 7.859], [0.0, 0.0, 7.859], [0.0, 3.38, 7.859], [-0.0, 6.76, 7.859], [0.0, 10.139, 7.859], [3.38, 3.38, 7.859], [3.38, 6.76, 7.859], [-1.69, 5.07, 7.859], [-1.69, 8.45, 7.859], [1.69, 1.69, 7.859], [1.69, 5.07, 7.859], [1.69, 8.45, 7.859], [-5.07, 5.07, 7.859], [5.07, 5.07, 7.859], [-1.69, 1.69, 7.859], [-1.708, 5.072, 10.247], [-1.688, 8.452, 10.253], [1.692, 1.695, 10.28], [1.692, 5.072, 10.285], [1.692, 8.449, 10.28], [-5.068, 5.072, 10.267], [5.091, 5.072, 10.246], [-1.688, 1.691, 10.253], [-3.393, 6.782, 10.285], [3.364, 3.39, 10.294], [0.02, 3.391, 10.295], [0.02, 6.756, 10.296], [0.018, 10.124, 10.286], [0.018, 0.023, 10.287], [3.365, 6.756, 10.294], [-3.393, 3.364, 10.285], [-3.369, 3.413, 12.714], [-3.37, 6.733, 12.715], [-6.762, 6.731, 12.718], [-0.096, 3.382, 12.671], [-0.096, 6.765, 12.672], [-0.004, 10.174, 12.716], [-3.274, 10.143, 12.671], [3.485, 6.763, 12.672], [-1.72, 5.075, 12.54], [-1.687, 8.456, 12.534], [-5.064, 8.516, 12.789], [1.694, 5.076, 12.743], [1.695, 8.393, 12.787], [-5.065, 5.073, 12.555], [-1.654, 11.834, 12.536], [-1.686, 1.693, 12.534], [-0.549, 14.539, 15.85], [-0.339, 17.221, 15.843], [-2.686, 18.61, 15.751], [-5.05, 19.918, 15.857], [1.702, 18.6, 14.783], [-0.337, 19.995, 15.843], [-2.793, 21.301, 15.842], [1.704, 15.573, 14.842], [3.723, 19.99, 15.869], [1.704, 21.63, 14.843], [-0.544, 22.683, 15.854], [3.729, 17.224, 15.868], [3.96, 22.676, 15.848], [1.711, 24.066, 15.835], [-0.661, 25.37, 15.804], [1.005, 14.566, 18.146], [1.031, 17.25, 18.164], [-1.215, 18.61, 18.067], [-3.504, 19.967, 18.176], [3.211, 18.609, 18.125], [1.03, 19.968, 18.167], [-1.232, 21.305, 18.107], [-3.532, 22.663, 18.162], [5.487, 19.962, 18.152], [3.227, 21.316, 18.164], [1.007, 22.653, 18.142], [-1.273, 24.017, 18.152], [-1.232, 15.915, 18.108], [-3.504, 17.254, 18.174], [0.988, 25.366, 18.144], [-0.497, 14.554, 20.475], [-0.497, 17.258, 20.475], [-2.751, 18.61, 20.475], [-5.004, 19.962, 20.475], [1.756, 18.61, 20.475], [-0.497, 19.962, 20.475], [-2.751, 21.314, 20.475], [1.756, 15.906, 20.475], [4.009, 19.962, 20.475], [1.756, 21.314, 20.475], [-0.497, 22.666, 20.475], [4.009, 17.258, 20.475], [4.009, 22.666, 20.475], [1.756, 24.018, 20.475], [-0.497, 25.369, 20.475], [1.005, 14.554, 22.846], [1.005, 17.258, 22.846], [-1.249, 18.61, 22.846], [-3.502, 19.962, 22.846], [3.258, 18.61, 22.846], [1.005, 19.962, 22.846], [-1.249, 21.314, 22.846], [-3.502, 22.666, 22.846], [5.511, 19.962, 22.846], [3.258, 21.314, 22.846], [1.005, 22.666, 22.846], [-1.249, 24.018, 22.846], [-1.249, 15.906, 22.846], [-3.502, 17.258, 22.846], [1.005, 25.369, 22.846]]}, "structure_relaxed_by_DFT": {"cell_angstrom": [[6.76, 6.76, 0.0], [-6.76, 6.76, 0.0], [0.0, 0.0, 28.346]], "elements": ["Ca", "Ca", "Ca", "Ca", "Ca", "Ca", "Ca", "Ca", "O", "O", "O", "O", "O", "O", "O", "O", "Ca", "Ca", "Ca", "Ca", "Ca", "Ca", "Ca", "Ca", "O", "O", "O", "O", "O", "O", "O", "O", "Ca", "Ca", "Ca", "Ca", "Ca", "Ca", "Ca", "Ca", "O", "O", "O", "O", "O", "O", "O", "O", "Ca", "Ca", "Ca", "Ca", "Ca", "Ca", "Ca", "Ca", "O", "O", "O", "O", "O", "O", "O", "O", "Zn", "Zn", "Zn", "Zn", "Zn", "Zn", "Zn", "Zn", "Zn", "Zn", "Zn", "Zn", "Zn", "Zn", "Zn", "Zn", "Zn", "Zn", "Zn", "Zn", "Zn", "Zn", "Zn", "Zn", "Zn", "Zn", "Zn", "Zn", "Zn", "Zn", "Zn", "Zn", "Zn", "Zn", "Zn", "Zn", "Zn", "Zn", "Zn", "Zn", "Zn", "Zn", "Zn", "Zn", "Zn", "Zn", "Zn", "Zn", "Zn", "Zn", "Zn", "Zn", "Zn", "Zn", "Zn", "Zn", "Zn", "Zn", "Zn", "Zn"], "positions_angstrom": [[-1.69, 5.069, 5.5], [-1.69, 8.449, 5.5], [-5.07, 8.449, 5.5], [1.69, 5.069, 5.5], [1.69, 8.449, 5.5], [1.69, 11.829, 5.5], [-1.69, 11.829, 5.5], [5.07, 8.449, 5.5], [-3.38, 6.759, 5.522], [-3.38, 10.139, 5.522], [0.0, 3.379, 5.522], [0.0, 6.759, 5.522], [0.0, 10.139, 5.522], [0.0, 13.518, 5.522], [3.38, 6.759, 5.522], [3.38, 10.139, 5.522], [-3.38, 3.38, 7.859], [-3.38, 6.76, 7.859], [0.0, 0.0, 7.859], [0.0, 3.38, 7.859], [0.0, 6.76, 7.859], [0.0, 10.139, 7.859], [3.38, 3.38, 7.859], [3.38, 6.76, 7.859], [-1.69, 5.07, 7.859], [-1.69, 8.45, 7.859], [1.69, 1.69, 7.859], [1.69, 5.07, 7.859], [1.69, 8.45, 7.859], [-5.07, 5.07, 7.859], [5.07, 5.07, 7.859], [-1.69, 1.69, 7.859], [-1.709, 5.071, 10.234], [-1.688, 8.452, 10.243], [1.693, 1.695, 10.267], [1.693, 5.071, 10.272], [1.693, 8.447, 10.267], [-5.067, 5.071, 10.256], [5.093, 5.071, 10.236], [-1.688, 1.69, 10.243], [-3.394, 6.78, 10.284], [3.366, 3.388, 10.291], [0.018, 3.388, 10.289], [0.018, 6.754, 10.289], [0.018, 10.122, 10.284], [0.019, 0.02, 10.284], [3.366, 6.754, 10.292], [-3.393, 3.362, 10.284], [-3.366, 3.414, 12.681], [-3.366, 6.731, 12.682], [-6.763, 6.73, 12.681], [-0.101, 3.384, 12.636], [-0.101, 6.761, 12.637], [-0.004, 10.174, 12.681], [-3.269, 10.144, 12.645], [3.49, 6.76, 12.646], [-1.719, 5.072, 12.528], [-1.686, 8.452, 12.529], [-5.064, 8.522, 12.792], [1.694, 5.074, 12.735], [1.695, 8.385, 12.791], [-5.064, 5.072, 12.549], [-1.651, 11.832, 12.53], [-1.685, 1.691, 12.529], [-0.556, 14.53, 15.828], [-0.372, 17.225, 15.83], [-2.72, 18.605, 15.809], [-5.058, 19.906, 15.796], [1.678, 18.596, 14.76], [-0.369, 19.982, 15.83], [-2.817, 21.314, 15.842], [1.689, 15.586, 14.826], [3.714, 19.973, 15.865], [1.689, 21.613, 14.824], [-0.552, 22.679, 15.831], [3.718, 17.236, 15.864], [3.94, 22.654, 15.843], [1.702, 24.06, 15.792], [-0.666, 25.365, 15.801], [1.02, 14.57, 18.106], [1.04, 17.26, 18.135], [-1.209, 18.607, 18.066], [-3.498, 19.966, 18.154], [3.232, 18.608, 18.139], [1.04, 19.957, 18.136], [-1.222, 21.307, 18.085], [-3.518, 22.665, 18.154], [5.5, 19.962, 18.114], [3.242, 21.31, 18.153], [1.02, 22.647, 18.11], [-1.259, 24.014, 18.114], [-1.222, 15.908, 18.085], [-3.497, 17.249, 18.153], [1.001, 25.367, 18.115], [-0.503, 14.553, 20.431], [-0.503, 17.257, 20.431], [-2.756, 18.609, 20.431], [-5.009, 19.961, 20.431], [1.75, 18.609, 20.431], [-0.503, 19.961, 20.431], [-2.756, 21.313, 20.431], [1.75, 15.905, 20.431], [4.004, 19.961, 20.431], [1.75, 21.313, 20.431], [-0.503, 22.665, 20.431], [4.004, 17.257, 20.431], [4.004, 22.665, 20.431], [1.75, 24.017, 20.431], [-0.503, 25.368, 20.431], [0.999, 14.553, 22.801], [0.999, 17.257, 22.801], [-1.254, 18.609, 22.801], [-3.507, 19.961, 22.801], [3.253, 18.609, 22.801], [0.999, 19.961, 22.801], [-1.254, 21.313, 22.801], [-3.507, 22.665, 22.801], [5.506, 19.961, 22.801], [3.253, 21.313, 22.801], [0.999, 22.665, 22.801], [-1.254, 24.017, 22.801], [-1.254, 15.905, 22.801], [-3.507, 17.257, 22.801], [0.999, 25.368, 22.801]]}, "notes_on_the_results": {"warnings": ["The first layer has been pulled out of shape. For 1 of its 15 Zn, the nearest atom of the film's other layers is 3.69 Å away, against 2.81 Å as it was laid. Parting the film just behind that layer wasn't calculated."]}, "run_times": ["search of a film's placings with PET-MAD (124 atoms): 133 s on 16 vCPUs (AMD EPYC).", "r²SCAN+rVV10 relaxation of a slab, 5 runs (60 to 124 atoms): 28 to 357 s each on 16 vCPUs (AMD EPYC).", "r²SCAN+rVV10 levels of a slab (124 atoms): 83 s on 16 vCPUs (AMD EPYC)."]}